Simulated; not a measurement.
{"formula": "SrSiO3", "space_group": "R-3c", "property": "effective masses", "method": {"name": "r²SCAN without spin–orbit coupling or phonons, as the bare bands' conductivity masses, averaged over each edge's carriers at 300 K", "program": "The DFT code and BoltzTraP2 26.3.1", "known_error": "We have no test on bands as narrow as its holes', whose masses depend strongly on the functional, and whose real carriers often hop as small polarons, while in our tests the electrons' masses of 12 semiconductors were 8% off HSE06's."}, "notes": ["A carrier's mass is the harmonic mean over directions.", "The distance to the next band is the least at one k-point, among the states within 0.1 eV of the edge.", "Coordinates of k are in the reciprocal axes of the conventional cell.", "The remaining notes are on the crystal's structure and ground state.", "The gap in r²SCAN is typically 20 to 30% too narrow, by our tests."], "caution": "Some of these results are doubtful; see the notes after them.", "structure": {"cell": {"a": 7.027, "c": 31.053}, "sites": [["Sr", "6b", 0, 0, 0], ["Sr", "12c", 0, 0, 0.1614], ["Si", "18e", 0.253, 0, 0.25], ["O", "18e", 0.7871, 0, 0.25], ["O", "36f", 0.002, 0.3643, 0.2951]], "relaxed_in": "r²SCAN", "starting_structure": "a calculated one from the Open Quantum Materials Database"}, "values": {"electron_mass_mₑ": 0.48, "electron_masses_by_direction_mₑ": {"in the ab plane": 0.5, "along c": 0.45}, "electron_density_of_states_mass_mₑ": 0.48, "effective_density_of_conduction_states_at_300_K_per_cm3": 8.3e+18, "conduction_bottom_at": "Γ", "distance_to_the_next_conduction_band_eV": 1.33, "hole_mass_mₑ": 15, "hole_masses_by_direction_mₑ": {"in the ab plane": 14, "along c": 15}, "hole_density_of_states_mass_mₑ": 21, "effective_density_of_valence_states_at_300_K_per_cm3": 2.5e+21, "valence_top_at": "near k = (0.23, 0, 0.64)", "distance_to_the_next_valence_band_eV": 0.0}, "ground_state": {"method": "r²SCAN", "program": "dft", "energy_above_hull_meV_per_atom": 83, "magnetic_order": "none"}, "notes_on_the_results": {"notes": ["A check of the slopes at some points suggests that the interpolation makes the holes about 9% too heavy.", "The remaining notes are on the crystal's structure and ground state.", "The crystal's relaxation began in space group C2/c with 30 atoms in the primitive cell, and ended within 0.03 Å of the higher symmetry of space group R-3c.", "The crystal lies 83 meV per atom above another structure of this formula, a measured one (COD 2006166) in space group C2/c."]}, "run_times": {"this_property": ["r²SCAN single point with band energies, 5 runs (30 atoms, 24 k-points): from 13 s (bands at 39 k-points) to 70 s (bands at 320 k-points) on 16 vCPUs (AMD EPYC), summing to 3.8 min.", "r²SCAN single point with band energies (30 atoms, 24 k-points, bands at 1 k-point): 12 s on 4 vCPUs (AMD EPYC).", "BoltzTraP2, band interpolation and Boltzmann transport (30 atoms, 9 bands, 519 irreducible k-points): 5 s on 4 vCPUs (Intel Xeon).", "Together these used 62 vCPU-minutes."]}}